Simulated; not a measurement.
{"formula": "Rb2CuAuBr2Cl4", "space_group": "I4/mmm", "property": "effective masses", "method": {"name": "r²SCAN+rVV10 without spin–orbit coupling or phonons, as the bare bands' conductivity masses, averaged over each edge's carriers at 300 K", "program": "The DFT code and BoltzTraP2 26.3.1", "known_error": "We have no test on the edges of a gap that may lie between d levels, whose masses depend strongly on the functional."}, "notes": ["A carrier's mass is the harmonic mean over directions.", "The distance to the next band is the least at one k-point, among the states within 0.1 eV of the edge.", "Spin–orbit coupling on its heavy atoms can change the masses markedly.", "Values are capped at 50 mₑ. A heavier mass is only rough, and the interpolation's noise can make it far too light.", "Coordinates of k are in the reciprocal axes of the conventional cell.", "The remaining notes are on the crystal's structure and ground state.", "r²SCAN binds monovalent Cu in halides too weakly against divalent Cu and the metal, by 0.3 to 0.5 eV for each Cu atom in our tests against measurement. So it makes the real CuCl, CuBr and CuI unstable, and halides with less Cu too stable.", "r²SCAN+rVV10 puts Cu's and Ag's filled d levels too high, so such a compound's gap is typically 1 to 2 eV too narrow, and can close."], "caution": "Some of these results are doubtful; see the notes after them.", "values": {"electron_mass_mₑ": 0.26, "electron_masses_by_direction_mₑ": {"in the ab plane": 0.17, "along c": "over 50"}, "electron_density_of_states_mass_mₑ": 1.8, "effective_density_of_conduction_states_at_300_K_per_cm3": 5.8e+19, "conduction_bottom_at": "near k = (0.5, 0, 0)", "distance_to_the_next_conduction_band_eV": 3.2, "hole_mass_mₑ": 0.34, "hole_masses_by_direction_mₑ": {"in the ab plane": 0.28, "along c": 0.58}, "hole_density_of_states_mass_mₑ": 1.1, "effective_density_of_valence_states_at_300_K_per_cm3": 2.8e+19, "valence_top_at": "near k = (0.33, 0, 0)", "distance_to_the_next_valence_band_eV": 0.92}, "structure": {"cell": {"a": 7.037, "c": 10.911}, "sites": [["Rb", "4d", 0, 0.5, 0.25], ["Cu", "2a", 0, 0, 0], ["Au", "2b", 0, 0, 0.5], ["Br", "4e", 0, 0, 0.2138], ["Cl", "8h", 0.262, 0.262, 0]], "relaxed_in": "r²SCAN+rVV10", "starting_structure": "a calculated one from the Open Quantum Materials Database"}, "ground_state": {"method": "r²SCAN+rVV10", "program": "dft", "energy_above_hull_meV_per_atom": 30, "magnetic_order": "none"}, "notes_on_the_results": {"notes": ["Electrons, whose edge lies at a point near k = (0.5, 0, 0): 0.17 mₑ in the ab plane and 83 along c, with a harmonic mean of 0.26. Their density-of-states mass, with all bands and valleys, is 1.76 mₑ. At the edge's own wavevector, the next band lies 3.65 eV higher. Among the states within 0.1 eV of the edge, that vertical distance falls to about 3.20 eV.", "The gap of these bands, 0.15 eV, is well under HSE06's with spin–orbit coupling, 0.62, but HSE06 can overstate the gaps of such compounds, so either may be the nearer."]}, "run_times": {"this_property": ["r²SCAN+rVV10 single point with band energies, 2 runs (10 atoms, 5×5×5 k-mesh): 12 s (bands at 2 k-points) and 20 s (bands at 27 k-points) on 4 vCPUs (Intel Xeon).", "r²SCAN+rVV10 single point with band energies, 5 runs (10 atoms, 5×5×5 k-mesh): from 8 s (bands at 145 k-points) to 24 s (bands at 320 k-points) on 16 vCPUs (Intel Xeon), summing to 72 s.", "BoltzTraP2, band interpolation and Boltzmann transport (10 atoms, 2 bands, 643 irreducible k-points): 13 s on 4 vCPUs (AMD EPYC).", "Together these used 22 vCPU-minutes."]}}